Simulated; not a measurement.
{"formula": "Sr3Au2Al3", "space_group": "Cmcm", "property": "electric field gradients and quadrupole couplings", "method": {"name": "r²SCAN", "program": "dft", "known_error": "These runs use's own PAW data, which differ from the ground state's."}, "notes": ["The gradients are for atoms at rest. Vzz is the tensor's principal value of largest size. A coupling is the size of eQVzz/h, for the isotope's tabulated quadrupole moment Q (Stone, IAEA, INDC(NDS)-0833, 2021). A site's number counts its element's sites in the structure's order.", "Spin–orbit coupling is left out, which can move the gradients at and beside Au. In our tests it moved some heavy elements' by next to nothing, and Bi's in Bi₂Se₃ by over half."], "structure": {"cell": {"a": 4.463, "b": 11.648, "c": 16.485}, "sites": [["Sr", "4c", 0, 0.151, 0.25], ["Sr", "8f", 0, 0.452, 0.1076], ["Au", "8f", 0, 0.2622, 0.612], ["Al", "4c", 0, 0.8512, 0.25], ["Al", "8f", 0, 0.1807, 0.0352]], "relaxed_in": "r²SCAN", "starting_structure": "a calculated one from the Alexandria database"}, "values": {"sites": {"Sr1": {"Vzz_1e21_V_per_m2": 4.13, "asymmetry": 0.14, "isotope": "87Sr", "quadrupole_coupling_size_MHz": 30.4, "highest_NQR_line_MHz": 5.07}, "Sr2": {"Vzz_1e21_V_per_m2": 5.12, "asymmetry": 0.5, "isotope": "87Sr", "quadrupole_coupling_size_MHz": 37.8, "highest_NQR_line_MHz": 6.16}, "Au": {"Vzz_1e21_V_per_m2": 18.8, "asymmetry": 0.32, "Vzz_axis": "at 60° to its shortest bond (to Al)", "isotope": "197Au", "quadrupole_coupling_size_MHz": 249, "highest_NQR_line_MHz": 127}, "Al1": {"Vzz_1e21_V_per_m2": 2.31, "asymmetry": 0.08, "isotope": "27Al", "quadrupole_coupling_size_MHz": 8.2, "highest_NQR_line_MHz": 2.46}, "Al2": {"Vzz_1e21_V_per_m2": 2.28, "asymmetry": 0.04, "isotope": "27Al", "quadrupole_coupling_size_MHz": 8.09, "highest_NQR_line_MHz": 2.43}}}, "ground_state": {"method": "r²SCAN", "program": "dft", "energy_above_hull_meV_per_atom": 39, "magnetic_order": "none"}, "notes_on_the_results": {"notes": ["By Löwdin's projections in the DFT code, Au's d orbitals hold 9.57 electrons, and dxy + dx²−y² − (dxz + dyz)/2 − dz² is −0.04, with z along the axis of Vzz. These counts move charge from anions to cations, so they compare only between sites with like neighbours, and to about 0.03 electron. A positive imbalance makes Vzz more positive, but uneven p orbitals, which aren't counted, often outweigh it.", "The gradient at Au is less sure than the known error says. Those of linear gold(I) were 11 to 38% too small, and those of square-planar gold(III) up to 1.9 mm/s off, most of all where the measured one is near zero.", "At Sr1, Sr2, Al1 and Al2, a coarser mesh of k-points may change the gradient by up to a quarter, or by 0.04 × 10²¹ V/m² where it is small."]}, "run_times": {"this_property": ["r²SCAN single point with electric field gradients (16 atoms, 480 k-points): 90 s on 4 vCPUs (Intel Xeon).", "r²SCAN single point with electric field gradients on a coarser k-mesh as a check (16 atoms, 216 k-points): 2.1 min on 4 vCPUs (Intel Xeon).", "r²SCAN single point (16 atoms, 216 k-points): 19 s on 16 vCPUs (AMD EPYC).", "Together these used 20 vCPU-minutes."]}}